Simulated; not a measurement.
{"formula": "PbO2", "space_group": "P4_2/mnm", "property": "core-level shift in X-ray photoemission", "of": {"line": "Pb 4f", "reference": "lead, in space group 225"}, "method": {"name": "r²SCAN without spin–orbit coupling, with a core electron taken out of one atom in a supercell of 48 atoms, and the valence electrons relaxed (ΔSCF). Our own script subtracts the reference crystal's result", "program": "VASP 6.6.1", "known_error": "In our tests on 43 lines of metals it missed the measured shifts by 0.3 eV on average, and Pd's and Pt's in intermetallics were about 0.6 too high."}, "notes": ["A positive shift is a higher binding energy than the reference's. The initial-state part is from the level's depth in the ground state, and the screening part is positive where the hole is screened less well than in the reference. Satellites, vibrations and surfaces are left out.", "The level's depth is from the crystal's own cell, and the screening part from two runs of the supercell with the same settings, with the hole and without. There the hole's atom is a species of its own, and the others may have softer PAW files.", "The reference was calculated at its measured structure."], "caution": "Some of these results are doubtful; see the notes after them.", "structure": {"cell": {"a": 4.985, "c": 3.405}, "sites": [["Pb", "2a", 0, 0, 0], ["O", "4f", 0.3073, 0.3073, 0]], "relaxed_in": "r²SCAN", "starting_structure": "a measured one from the Crystallography Open Database"}, "values": {"binding_energy_from_the_fermi_level_eV": 135.14, "binding_energy_shift_eV": -1.76, "initial_state_part_eV": -2.49, "screening_part_eV": 0.74, "counted_from": "the Fermi level", "reference_counted_from": "the Fermi level"}, "ground_state": {"method": "r²SCAN", "program": "our DFT code", "energy_above_hull_meV_per_atom": 0, "magnetic_order": "none"}, "notes_on_the_results": {"notes": ["The crystal has too few states at the Fermi level to take the hole's electron, so the supercell is left charged, with no correction for that. The energies may be too low by 0.1 to 0.3 eV.", "The remaining notes are on the crystal's structure and ground state.", "The ground state's bands, in r²SCAN, touch or overlap only slightly, and that functional can close a real gap."]}, "run_times": {"this_property": ["VASP, r²SCAN ground state with its core levels, 2 runs: 14 s (1 atom, 19×19×19 k-mesh) and 41 s (6 atoms, 980 k-points) on 16 vCPUs (AMD EPYC).", "VASP, r²SCAN ΔSCF core-level binding energy from a ground state and a core-hole run, 3 runs: from 1.8 min (27 atoms, 3×3×3 k-mesh) to 3.7 min (48 atoms, 75 k-points) on 16 vCPUs, summing to 9.2 min.", "Together these used 2.7 vCPU-hours.", "Its runs, timed or not, include those on its reference."]}}